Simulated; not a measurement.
{"material": "amorphous Ge₁₂As₅Se₈₃", "family": "selector and phase-change alloys", "design": {"base": "Se", "second": "Ge", "second_percent": 12, "third": "As", "third_percent": 5, "fourth": null, "fourth_percent": 0}, "nominal_atomic_percent": {"As": 5.0, "Ge": 12.0, "Se": 83.0}, "method": "One cell of this glass, which learned potentials quenched from the melt and DFT then relaxed. One cell's values scatter about the glass's. The melts were cooled under a load, which was chosen to bring six trial glasses near their measured densities. So fast a quench leaves more disorder than a real glass has, and the composition may really crystallise or unmix. VASP then calculated the cells in r²SCAN+rVV10 at one k-point, without spin. A cell counts as relaxed if no force is over 0.15 eV/Å. A learned potential proposes how the ions follow a strain or a field, and directions in which it slides are pinned. That can leave one cell's modulus a fifth too high. The moduli are Voigt's averages, an upper bound. Neighbours are counted within 0.4 Å of the sum of their covalent radii but not across four-membered rings, and their means are over the atoms. The mean bond length averages each kind of bond's median. The formation energy is from the elements' crystals and molecules, whose runs had their own cutoff and k-meshes, with no correction. The electrons' responses are plain r²SCAN's. The spectrum is of independent electrons on a finer mesh, with the empty bands raised by HSE06's shift. Tauc's line is fitted where α is 100,000 to 400,000 per cm. The index is at 1550 nm, from that spectrum alone. The index leaves out the defects' absorption, below the Tauc gap or under 0.25 eV in r²SCAN. A nearly gapless cell's index can be a fifth from the others'.", "check_against_measurements": {"summary": "Against measurements on chalcogenide films and glasses, this method's mean error, and its root-mean-square error in a change, were: density 3% low and 4% (32 cases, and 1 with no value); Young's modulus 14% low and 20% (32 cases); index 7% high and 11% (18 cases); dielectric constant κ 4% high and 24% (8 cases, and 2 with no value); Tauc gap 22% low and 29% (27 cases). Over amorphous materials of all sorts, they were 1% high and 2% for 50 bond lengths, and 1% high and 13% for 53 coordination numbers. Between like materials the Tauc gap did no better than predicting no change. There were too few cases to judge dielectric constant κ. No formation energy or thermal conductivity was compared.", "properties": {"density": {"bar": "met", "least_change_taken_as_resolved": "10%"}, "Young's modulus": {"bar": "missed, with an error in a change of 20%, against a bar of 13% and 44% for predicting no change", "least_change_taken_as_resolved": "22%"}, "refractive index": {"bar": "missed, with an error in a change of 11%, against a bar of 3.5% and 22% for predicting no change", "least_change_taken_as_resolved": "13%"}, "mean bond length": {"bar": "missed, with an error in a change of 2.7% among films, against a bar of 2% and 22% for predicting no change", "least_change_taken_as_resolved": "4%"}, "mean coordination number": {"bar": "missed, with an error in a change of 13% (15% among films), against a bar of 10% and 69% for predicting no change", "least_change_taken_as_resolved": "17%"}}, "failed": {"Tauc gap, between like materials": "an error in a change of 29%, against a bar of 9% and 24% for predicting no change"}}, "atoms_in_the_cell": {"As": 6, "Ge": 12, "Se": 84}, "density_g_per_cm3": 4.328, "youngs_modulus_gpa": 12.619, "mean_coordination": 2.294, "mean_bond_length_angstrom": 2.385, "formation_energy_ev_per_atom": -0.048, "static_dielectric_constant": 8.026, "refractive_index": 2.595, "tauc_gap_ev": 1.562, "bulk_modulus_gpa": 11.397, "shear_modulus_gpa": 4.796, "electronic_dielectric_constant": 6.701, "hse06_gap_between_levels_at_gamma_ev": 1.921, "failures": [], "structure_from_the_learned_potential": {"cubic_cell_side_angstrom": 14.648, "positions_angstrom": {"As": [[14.378, 4.064, 7.133], [2.344, 9.898, 10.741], [10.873, 6.917, 12.521], [4.984, 9.534, 8.881], [10.975, 2.731, 5.572], [3.652, 12.637, 10.03]], "Ge": [[12.046, 8.159, 2.805], [8.392, 14.556, 0.588], [9.09, 2.542, 9.107], [6.788, 11.534, 14.498], [14.404, 1.138, 11.022], [9.876, 10.431, 7.992], [7.326, 4.818, 11.135], [0.336, 9.593, 4.377], [2.422, 6.168, 0.708], [4.348, 8.778, 14.34], [9.368, 9.418, 4.674], [12.181, 0.639, 8.191]], "Se": [[11.605, 5.107, 11.115], [12.158, 8.838, 0.532], [5.749, 0.799, 5.116], [4.785, 10.898, 13.349], [9.457, 5.691, 14.042], [6.296, 12.028, 2.135], [11.47, 2.761, 8.967], [4.413, 2.843, 11.72], [8.272, 4.418, 7.864], [10.537, 6.442, 3.536], [4.21, 7.419, 12.381], [2.761, 8.571, 8.802], [9.692, 8.387, 6.792], [6.301, 1.96, 7.049], [0.89, 11.352, 13.811], [1.404, 0.368, 2.691], [2.693, 1.842, 1.344], [3.77, 14.253, 5.547], [13.168, 3.985, 12.528], [5.832, 8.764, 6.753], [6.172, 8.097, 1.093], [12.759, 6.879, 14.013], [1.389, 11.896, 9.743], [0.348, 13.596, 13.975], [3.644, 6.269, 6.029], [12.06, 0.586, 5.82], [5.774, 6.491, 7.175], [4.99, 7.269, 2.952], [14.469, 0.366, 8.767], [11.568, 13.224, 0.996], [9.714, 10.319, 12.632], [7.568, 13.433, 13.299], [1.532, 0.214, 12.368], [4.126, 5.277, 2.171], [6.517, 0.922, 1.674], [1.112, 3.051, 0.105], [12.429, 3.734, 3.855], [11.354, 10.243, 3.688], [8.392, 2.707, 11.384], [1.932, 0.988, 4.888], [8.513, 9.872, 14.575], [11.926, 10.277, 9.233], [10.017, 1.52, 14.476], [12.004, 13.322, 11.234], [0.394, 8.679, 11.493], [3.514, 0.244, 9.228], [13.739, 12.952, 3.986], [2.262, 8.536, 0.815], [6.532, 2.98, 0.626], [10.759, 13.652, 9.239], [2.655, 9.174, 4.66], [12.729, 7.239, 7.124], [8.548, 7.705, 3.269], [2.855, 5.593, 13.06], [1.962, 3.328, 7.629], [13.832, 10.44, 12.376], [0.213, 3.499, 10.988], [9.28, 1.746, 4.193], [11.781, 0.885, 1.259], [4.7, 11.769, 8.009], [5.256, 0.947, 10.692], [8.058, 11.36, 5.104], [12.293, 0.822, 12.099], [12.031, 7.919, 9.285], [9.811, 12.235, 6.423], [0.442, 4.991, 1.274], [0.051, 11.251, 2.644], [7.312, 6.093, 13.147], [0.257, 6.399, 7.453], [13.944, 10.357, 6.394], [14.153, 7.464, 3.686], [8.602, 6.057, 9.527], [3.488, 11.366, 4.423], [8.117, 0.67, 8.043], [14.606, 3.65, 4.751], [8.033, 10.919, 9.437], [8.418, 9.224, 10.994], [7.767, 3.559, 4.105], [3.88, 11.902, 2.194], [9.489, 13.057, 2.113], [8.048, 4.335, 1.957], [0.15, 12.52, 6.044], [3.287, 4.023, 5.764], [5.116, 4.569, 10.262]]}}, "structure_relaxed_by_dft": {"cubic_cell_side_angstrom": 14.506, "positions_angstrom": {"As": [[14.276, 4.069, 7.055], [2.323, 9.819, 10.571], [10.756, 6.861, 12.36], [4.933, 9.452, 8.743], [10.837, 2.694, 5.47], [3.555, 12.539, 9.901]], "Ge": [[11.872, 7.988, 2.792], [8.342, 14.413, 0.651], [8.987, 2.536, 8.97], [6.745, 11.449, 14.404], [14.354, 1.182, 10.894], [9.827, 10.349, 7.955], [7.225, 4.835, 10.961], [0.274, 9.397, 4.379], [2.349, 6.083, 0.703], [4.256, 8.749, 14.247], [9.249, 9.334, 4.664], [12.089, 0.594, 8.065]], "Se": [[11.512, 5.062, 10.936], [11.937, 8.722, 0.54], [5.583, 0.781, 5.05], [4.758, 10.852, 13.22], [9.353, 5.594, 13.856], [6.224, 11.933, 2.2], [11.373, 2.702, 8.848], [4.385, 2.884, 11.592], [8.274, 4.445, 7.714], [10.363, 6.297, 3.586], [4.153, 7.42, 12.265], [2.712, 8.467, 8.642], [9.614, 8.299, 6.785], [6.16, 2.048, 6.932], [0.84, 11.32, 13.779], [1.379, 0.307, 2.636], [2.778, 1.759, 1.368], [3.628, 14.099, 5.587], [13.105, 4.029, 12.379], [5.838, 8.685, 6.634], [6.075, 8.046, 1.149], [12.67, 6.826, 13.839], [1.282, 11.794, 9.613], [0.337, 13.557, 13.87], [3.571, 6.146, 6.081], [11.984, 0.583, 5.685], [5.755, 6.42, 7.1], [4.844, 7.208, 2.96], [14.385, 0.364, 8.642], [11.518, 13.06, 1.0], [9.629, 10.228, 12.51], [7.567, 13.316, 13.182], [1.611, 0.19, 12.217], [4.038, 5.185, 2.168], [6.416, 0.912, 1.666], [1.28, 2.904, 14.489], [12.334, 3.733, 3.788], [11.264, 10.096, 3.681], [8.296, 2.717, 11.244], [1.818, 0.951, 4.85], [8.462, 9.765, 14.461], [11.856, 10.198, 9.223], [9.931, 1.561, 14.422], [12.036, 13.211, 11.101], [0.466, 8.577, 11.54], [3.486, 0.304, 9.109], [13.571, 12.746, 3.993], [2.173, 8.449, 0.89], [6.429, 2.933, 0.542], [10.663, 13.505, 9.173], [2.61, 9.05, 4.69], [12.611, 7.154, 7.057], [8.379, 7.578, 3.331], [2.87, 5.542, 12.923], [1.965, 3.168, 7.571], [13.709, 10.352, 12.285], [0.352, 3.547, 10.903], [9.135, 1.761, 4.045], [11.713, 0.854, 1.296], [4.587, 11.681, 7.859], [5.255, 0.997, 10.532], [7.984, 11.318, 5.093], [12.263, 0.877, 11.98], [12.026, 7.827, 9.252], [9.812, 12.142, 6.364], [0.395, 4.791, 1.142], [0.016, 11.033, 2.652], [7.213, 6.095, 12.992], [0.358, 6.394, 7.26], [13.767, 10.163, 6.416], [13.981, 7.261, 3.637], [8.565, 6.074, 9.407], [3.384, 11.257, 4.391], [7.963, 0.695, 7.877], [14.494, 3.55, 4.675], [7.948, 10.843, 9.355], [8.251, 9.135, 10.91], [7.594, 3.565, 4.032], [3.826, 11.78, 2.151], [9.448, 12.906, 2.163], [7.878, 4.358, 1.889], [0.122, 12.335, 6.053], [3.278, 3.891, 5.73], [5.019, 4.581, 10.063]]}}, "run_times": ["melt and quench on a learned NEP in LAMMPS, and an anneal on PET-MAD-S 1.6, 6 runs (97 to 102 atoms): 839 to 1,099 s each on 4 vCPUs (AMD EPYC).", "r²SCAN+rVV10 relaxation in VASP, 6 runs (97 to 102 atoms): 472 to 1,533 s each on 16 vCPUs (AMD EPYC, Intel Xeon).", "r²SCAN response to a field in VASP, 4 runs (97 to 102 atoms): 1,685 to 1,983 s each on 16 vCPUs (AMD EPYC).", "r²SCAN+rVV10 force constants in VASP, 4 runs (97 to 102 atoms): 505 to 876 s each on 16 vCPUs (AMD EPYC, Intel Xeon).", "r²SCAN+rVV10 elastic constants in VASP, 6 runs (97 to 102 atoms): 656 to 1,547 s each on 16 vCPUs (AMD EPYC, Intel Xeon).", "HSE06 levels in VASP, 4 runs (97 to 102 atoms): 211 to 247 s each on 16 vCPUs (AMD EPYC, Intel Xeon).", "r²SCAN optical spectrum in VASP, 4 runs (97 to 102 atoms): 458 to 760 s each on 16 vCPUs (AMD EPYC)."]}